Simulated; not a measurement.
{"formula": "KBiHg2F8", "space_group": "Pmmm", "property": "Bader charges", "method": {"name": "r²SCAN, with Bader's analysis of the density", "program": "our DFT code", "known_error": "In our tests on over 100 crystals, our DFT code's and VASP's mean charges of an element differed by 0.01 e in the median, and by about 0.3 e at most, in perchlorates, where our DFT code's match a calculation with all the electrons."}, "notes": ["A Bader charge is not an oxidation state: in a salt it's usually smaller, and in an alloy it also counts how the atoms share the space.", "Our own script averages the atoms' charges, and gives any maximum of the density on a bond between two like atoms of a non-metal or metalloid to those atoms.", "The values leave out spin–orbit coupling."], "caution": "The crystal's structure or ground state is in some doubt; see the notes after the results.", "structure": {"cell": {"a": 4.045, "b": 5.711, "c": 7.934}, "sites": [["K", "1a", 0, 0, 0], ["Bi", "1c", 0, 0, 0.5], ["Hg", "2t", 0.5, 0.5, 0.2373], ["F", "2o", 0.5, 0.271, 0], ["F", "2p", 0.5, 0.2366, 0.5], ["F", "4u", 0, 0.2612, 0.2769]], "relaxed_in": "r²SCAN", "starting_structure": "a calculated one from the Alexandria database"}, "values": {"mean_charges_e": {"K": 0.89, "Bi": 2.27, "Hg": 1.37, "F": -0.74}, "mean_basin_volumes_Å3": {"K": 17.0, "Bi": 16.6, "Hg": 18.1, "F": 13.9}}, "ground_state": {"method": "r²SCAN", "program": "our DFT code", "energy_above_hull_meV_per_atom": 36, "magnetic_order": "none"}, "notes_on_the_results": {"notes": ["The remaining notes are on the crystal's structure and ground state.", "Spin–orbit coupling narrows the gap in r²SCAN little, if at all. In our tests on such compounds of Pb, Bi or Po, that gap was typically 20 to 30% narrower than HSE06's, which may itself be too wide."]}, "run_times": {"this_property": ["Our DFT code, r²SCAN single point with Bader charges (12 atoms, 210 k-points): 16 s on 4 vCPUs (Intel Xeon)."]}}